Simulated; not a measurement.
{"formula": "CsRbAuF6", "space_group": "Cm", "property": "relaxed structure and formation energy", "method": {"name": "r²SCAN", "program": "our DFT code", "known_error": "On oxides and halides in our tests, it missed measured formation enthalpies by 0.07 eV per atom and volumes by 1% on average. Its competing phases and elements may have used any of our builds. Put on one zero, their energies agreed within 0.13 meV per atom in nine of ten, but about one magnetic run in fifty ended in another state."}, "notes": ["A learned potential took the relaxation's first steps, and DFT finished it. No distortion of lower symmetry was looked for, except any that an order of spins or orbitals brings, so the crystal may be unstable against one.", "The values with spin–orbit coupling rest on a further run, with no atom moved and the spins started along c. All the others leave it out. In our tests on six compounds, our DFT code and VASP differed by 0.01 eV per atom on average in the coupling's effect on the formation energy.", "The hull is built from a list of measured and predicted phases of these elements, in the same method. Most of those were relaxed by a learned potential and then loosely by DFT, which in a few left the potential's cell as it was.", "In our tests the cohesive energies of 22 transition metals missed by 0.4 eV per atom on average, and a compound carries its elements' errors in proportion.", "A label such as F1 counts that element's sites, in the structure's order.", "The formation energy is relative to bcc Cs, bcc Rb, fcc Au and F₂ molecules.", "Our list of phases has no other structure of this formula, so none was compared.", "Its gap is called direct or indirect in the zone of the magnetic cell, which is twice as large as the crystal's primitive cell and folds its bands.", "r²SCAN can choose the wrong magnetic order, or give one to a crystal that really has none."], "caution": "Some of these results are doubtful; see the notes after them.", "values": {"formation_energy_eV_per_atom": -2.07, "energy_above_hull_meV_per_atom": 6, "cohesive_energy_eV_per_atom": 3.2, "band_gap_eV": 1.23, "gap_is_direct": true, "least_direct_gap_eV": 1.23, "density_g_per_cm3": 5.41, "volume_Å3_per_atom": 18.06, "magnetic_order": "antiferromagnetic", "kind_of_order_is_decided_in_this_method": true, "net_moment_μB_per_formula_unit": 0.0, "formation_energy_with_spin_orbit_eV_per_atom": -2.091, "band_gap_with_spin_orbit_eV": 1.18, "dimensions_of_bonding": 3, "is_polar": true, "nearest_neighbours_Å": {"Au–F": 1.94, "Rb–F": 2.95, "Cs–F": 2.96}, "neighbours": {"Cs": "12 F at 2.96 to 3.21 Å [CsF₁₂ anticuboctahedron]", "Rb": "12 F at 2.95 to 3.16 Å [RbF₁₂ anticuboctahedron]", "Au": "6 F at 1.94 to 2.18 Å", "F1, F2 and F4": "1 Au at 1.95 to 2.18 Å, 2 Rb at 2.95 to 3.15 Å and 2 Cs at 2.96 to 3.17 Å", "F3": "1 Au at 1.94 Å, 2 Cs at 3.07 and 3.21 Å and 2 Rb at 3.14 and 3.16 Å"}, "shortest_distances_of_other_pairs_Å": {"Rb–Au": 3.83, "Cs–Au": 3.83}, "lowest_mixture_of_other_formulas": [{"formula": "Cs2AuF6", "space_group": "C2/m", "share_of_atoms": 0.5, "formation_energy_eV_per_atom": -2.083, "structure_is_from": "Alexandria"}, {"formula": "Rb2AuF6", "space_group": "C2/m", "share_of_atoms": 0.5, "formation_energy_eV_per_atom": -2.069, "structure_is_from": "Alexandria"}], "energy_above_that_mixture_meV_per_atom": 6}, "structure": {"cell": {"a": 10.976, "b": 6.035, "c": 4.908, "beta": 89.87}, "sites": [["Cs", "2a", 0, 0, 0], ["Rb", "2a", 0.344, 0, 0.5746], ["Au", "2a", 0.6712, 0, 0.2918], ["F", "2a", 0.497, 0, 0.0806], ["F", "2a", 0.8409, 0, 0.5132], ["F", "4b", 0.1006, 0.2684, 0.5169], ["F", "4b", 0.2435, 0.2665, 0.0711]], "relaxed_in": "r²SCAN", "before_relaxation": {"source": "a calculated one from the Alexandria database", "space_group": "Cm", "cell": {"a": 11.193, "b": 6.159, "c": 5.067, "beta": 90.48}, "sites": [["Cs", "2a", 0, 0, 0], ["Rb", "2a", 0.3463, 0, 0.5652], ["Au", "2a", 0.6722, 0, 0.2955], ["F", "2a", 0.4978, 0, 0.0851], ["F", "2a", 0.8437, 0, 0.5113], ["F", "4b", 0.1025, 0.2678, 0.5167], ["F", "4b", 0.2431, 0.2664, 0.0773]]}}, "notes_on_the_results": {"notes": ["The lowest orders that were compared lie within 1 meV per magnetic atom of each other, so in this method the crystal would order only below about 10 K, if at all, unless other pairs of spins couple more strongly.", "Without a U, the gap in r²SCAN of a compound with moments on an open d shell can be several times too narrow."]}, "run_times": {"relaxation_and_ground_state": ["The learned potential PET-MAD, first guess at the structure, which DFT may not use (9 atoms): 22 s on 4 vCPUs (AMD EPYC).", "Our DFT code, r²SCAN single point, 11 runs: from 8 s (9 atoms, 32 k-points, light settings) to 28 s (18 atoms, 24 k-points, spin-polarised, light settings) on 4 vCPUs (Intel Xeon), summing to 3.4 min.", "Our DFT code, r²SCAN single point, 3 runs (spin-polarised): from 17 s (9 atoms, 240 k-points) to 33 s (18 atoms, 120 k-points) on 16 vCPUs (Intel Xeon), summing to 81 s.", "Our DFT code, r²SCAN relaxation (9 atoms, 120 k-points, spin-polarised, 7 steps): 20 s on 16 vCPUs (Intel Xeon).", "Our DFT code, r²SCAN single point with band energies, 3 runs (18 atoms, spin-polarised): from 15 s (24 k-points, bands at 14 k-points) to 70 s (120 k-points, bands at 84 k-points) on 16 vCPUs (Intel Xeon), summing to 1.9 min.", "Our DFT code, r²SCAN+SOC single point with band energies (18 atoms, 24 k-points, bands at 14 k-points): 44 s on 16 vCPUs (Intel Xeon).", "Together these used 85 vCPU-minutes."]}}